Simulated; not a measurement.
{"formula": "Cs2Sr2BiP", "space_group": "P4mm", "property": "refractive index and optical absorption", "method": {"name": "r²SCAN with spin–orbit coupling, by independent particles, with the shift that would give HSE06's gap without the coupling, and without excitons, local fields or phonons", "program": "dft", "known_error": "In our tests it missed 15 measured gaps of compounds of Tl, Pb or Bi by 0.4 eV on average, mostly too low, and eight refractive indices were 4% too high."}, "notes": ["Each transition is smeared by 0.1 eV, which limits how well an onset is placed.", "The remaining notes are on the crystal's structure and ground state.", "Without spin–orbit coupling, the gap in r²SCAN+rVV10 of a compound of Pb, Bi or Po can be far wider than the real one, as it is in PbTe and Bi₂Te₃.", "With spin–orbit coupling a gap in r²SCAN+rVV10 is usually too narrow, so it needn't be nearer the real one than the gap without."], "caution": "Some of these results are doubtful; see the notes after them.", "structure": {"cell": {"a": 5.513, "c": 8.573}, "sites": [["Cs", "1a", 0, 0, 0], ["Cs", "1b", 0.5, 0.5, 0.2484], ["Sr", "2c", 0.5, 0, 0.6511], ["Bi", "1a", 0, 0, 0.4305], ["P", "1b", 0.5, 0.5, 0.8115]], "relaxed_in": "r²SCAN+rVV10", "starting_structure": "a calculated one from the Open Quantum Materials Database"}, "values": {"refractive_index_at_long_wavelengths": 2.52, "electronic_permittivity": 6.36, "refractive_index_at_589_nm": 3.16, "refractive_index_at_589_nm_by_polarisation": {"across c": 3.06, "along c": 3.38}, "birefringence_at_long_wavelengths": 0.047, "birefringence_at_589_nm": 0.32, "abbe_number": null, "onset_of_direct_absorption_at_1_per_μm_eV": 1.57, "onset_above_band_gap_eV": 0.35, "onset_of_direct_absorption_at_10_per_μm_eV": 2.21, "direct_absorption_at_589_nm_per_μm": 7.6, "efficiency_of_an_ideal_solar_cell_0.5_μm_thick_by_direct_absorption_percent": 25.3}, "ground_state": {"method": "r²SCAN+rVV10", "program": "dft", "energy_above_hull_meV_per_atom": 36, "magnetic_order": "none"}, "notes_on_the_results": {"notes": ["Every transition is moved up by 0.13 eV, which without the coupling would make the least direct gap 1.59 eV, as in HSE06. The coupling narrows r²SCAN's least direct gap by 0.37 eV, to 1.09 eV, which the shift makes 1.22 eV. It narrows r²SCAN's band gap by 0.37 eV, and the same change turns the 1.59 eV in HSE06 into 1.22 eV.", "Direct absorption that is under 1 per μm, but can still matter in a thick piece, begins at the least direct gap of 1.22 eV.", "Some polarisation reaches 1 per μm at 1.45 eV, and at 1.79 eV all of them do, a spread of 0.34 eV. By axis, it is first reached at 1.45 eV across c and 1.79 eV along c.", "Up to 8 eV, the mean ε₂, smoothed by 0.1 eV, has a peak of 9.2 at 3.7 eV.", "Light of 589 nm lies above the direct gap, so the index there is the real part of a complex one, which we haven't tested and which can change fast with the wavelength. The mean index rises by 0.2034 from 656 to 486 nm, for an Abbe number of 10.6, which doesn't count, since the crystal absorbs at or near those wavelengths.", "Sunlight (AM1.5G) offers 39.2 mA/cm² above the band gap of 1.22 eV, of which a film 500 nm thick on a mirror, with no reflection at its front, absorbs 30.1. With only the radiative loss of a perfect absorber with that gap, a film's efficiency would be 25.3%.", "Without the coupling, by the same functional and shift, absorption would reach 1 per μm at 1.91 eV, which is 0.32 eV above its band gap of 1.59 eV; the spread between polarisations would be 0.31 eV; at 589 nm the absorption would be 2.7 per μm and the index 3.11; a film's efficiency would be 22.7%."]}, "run_times": {"this_property": ["r²SCAN single point, 2 runs (6 atoms): 7 s (36 k-points) and 12 s (150 k-points) on 4 vCPUs (Intel Xeon).", "r²SCAN single point with band energies, 2 runs (6 atoms, 36 k-points): 7 s (bands at 3 k-points) and 15 s (bands at 43 k-points) on 4 vCPUs (Intel Xeon).", "HSE06 single point (6 atoms, 64 k-points): 16 s on 16 vCPUs (Intel Xeon).", "r²SCAN+SOC single point with band energies (6 atoms, 36 k-points, with a search for the band edges over many further k-points): 4 s on 16 vCPUs (AMD EPYC).", "r²SCAN+SOC single point with independent-particle optics (6 atoms, 75 k-points, 9,375-point k-mesh for the optics, 166 bands): 13 min on 16 vCPUs (Intel Xeon).", "r²SCAN single point with independent-particle optics (6 atoms, 75 k-points, 9,375-point k-mesh for the optics, 83 bands): 41 s on 16 vCPUs (AMD EPYC).", "r²SCAN single point with independent-particle optics (6 atoms, 64 k-points, 83 bands, k·p interpolation between the k-points): 54 s on 4 vCPUs (Intel Xeon).", "Together these used 3.7 vCPU-hours."]}}